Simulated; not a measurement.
{"formula": "SrMgP3O2N5", "space_group": "P2_1/c", "property": "doping limits", "method": {"name": "r²SCAN supercells of the charged native defects, at one k-point, corrected for their size, and set against HSE06's band edges", "program": "VASP 6.6.1, with our DFT code for the band edges and the permittivity, and pydefect 0.10.1 for the correction", "known_error": "Where two crystals' limits differed by 0.75 eV or more, the one with the lower value had reached the higher measured carrier density in 26 of 26 p-type pairs, mostly against three oxides, and 36 of 47 n-type ones, and in wide gaps the limits can be too hopeful by 0.7 eV or more."}, "notes": ["A limit is the Fermi level at which the first of these native defects costs nothing, and says nothing of whether a dopant dissolves or is shallow.", "The remaining notes are on the crystal's structure and ground state.", "The gap in r²SCAN is typically 20 to 30% too narrow, by our tests."], "caution": "Some of these results are doubtful; see the notes after them.", "structure": {"cell": {"a": 6.942, "b": 6.622, "c": 13.954, "beta": 118.42}, "sites": [["Sr", "4e", 0.0188, 0.2457, 0.3935], ["Mg", "4e", 0.4797, 0.0065, 0.115], ["P", "4e", 0.2242, 0.2406, 0.7102], ["P", "4e", 0.2408, 0.7245, 0.9116], ["P", "4e", 0.4366, 0.5172, 0.1195], ["O", "4e", 0.2125, 0.0917, 0.1298], ["O", "4e", 0.2788, 0.55, 0.4502], ["N", "4e", 0.0142, 0.6997, 0.7992], ["N", "4e", 0.2295, 0.5822, 0.0029], ["N", "4e", 0.3243, 0.0239, 0.6971], ["N", "4e", 0.3911, 0.2046, 0.3381], ["N", "4e", 0.4478, 0.6889, 0.8898]], "relaxed_in": "r²SCAN", "starting_structure": "a calculated one from the Materials Project"}, "values": {"host_band_gap_eV": 5.62, "p_type_limit_above_valence_band_eV": 1.21, "n_type_limit_below_conduction_band_eV": 1.92, "growth_for_these_limits": "the best for each doping"}, "ground_state": {"method": "r²SCAN", "program": "our DFT code", "energy_above_hull_meV_per_atom": 0, "magnetic_order": "none"}, "notes_on_the_results": {"notes": ["The limits are from vacancies of Sr, Mg, P, O and N; interstitial Sr, Mg, P, O and N; the antisites O on N, O on Sr, O on Mg, O on P, N on Sr, N on Mg, Sr on O, Sr on N, Mg on O, Mg on N, P on O, P on Sr, P on Mg, N on O and Mg on P. Of the sites of N, only three were calculated. Net charges are in brackets, with any spin. With its electrons paired, each is taken at its usual charges, or, if it has none, at growing charges of both signs, up to one that is too great for it, and beyond 4 only as far as its ions' full charges lead. Unpaired electrons are tried where one of those states has a level for them. A listed state needn't be the defect's stable one anywhere in the gap, and at a high charge may include carriers that the host traps beside it. The supercell has 96 atoms, and its images lie 9.6 Å apart. There, at one mean-value k-point, away from Γ, VASP relaxed 297 defect structures with PBEsol, and then, with r²SCAN, each defect's best at each charge that it held. A relaxation stops, often at its first step in the second functional, once it is predicted to gain under 4 meV more in the first or 8 meV in the second, and that gain is counted. One that runs out of steps may have up to 50 meV left. The size correction (after Kumagai and Oba) uses a static permittivity of 9.3 to 10.6 by axis.", "Aligned by the mean electrostatic potential, HSE06's valence-band top lies 0.65 eV below r²SCAN's, and its conduction-band bottom 0.20 eV above r²SCAN's, whose gap is 4.77 eV with the supercell's settings. The chemical potentials are bounded by the crystal's competing phases, calculated in our DFT code with r²SCAN at 0 K, and by N₂ and O₂ at 1000 K and 1 bar, with free energies from CODATA and the NIST-JANAF tables. Any lower form of its own formula is ignored.", "p-type limit: 1.21 eV, counted from the valence-band top into the gap. With the Fermi level there, O on N (+) costs nothing. This is in the growth that favours p-type doping most, with chemical potentials, counted from the elements at 0 K, of −2.91 eV for Sr, −1.81 eV for Mg, −0.19 eV for P, −4.14 eV for O and −1.03 eV for N, in equilibrium with N₂ gas at 1000 K and 1 bar, solid SrP₂N₄ from the Materials Project, solid Mg₄P₆ON₁₂ (structure by analogy) and solid MgO from the Materials Project. The limit depends on how stable solid Mg₄P₆ON₁₂ really is, for which only a predicted structure was used.", "In that growth, with the Fermi level at the valence-band top, the formation energies, in the order in which the donors would pin it, are −1.21 eV for O on N (+), −1.43 eV for the O vacancy (2+), −1.33 eV for interstitial Mg (2+), −0.40 eV for the N vacancy (+), −0.58 eV for Mg on N (3+), −0.40 eV for Mg on O (4+), −0.25 eV for interstitial P (3+), −0.17 eV for Sr on O (4+), −0.04 eV for the O vacancy (+, spin 1/2), 0.22 eV for Mg on O (2+), 0.62 eV for Mg on N (5+), 0.50 eV for Mg on N (4+, spin 1/2), 0.58 eV for Sr on N (3+), 0.60 eV for P on Mg (3+), 0.73 eV for P on O (3+), 0.56 eV for interstitial Sr (2+), 1.27 eV for Mg on O (3+, spin 1/2), 1.39 eV for Sr on O (3+, spin 1/2), 1.01 eV for P on O (2+, spin 1/2), 1.61 eV for interstitial P (2+, spin 1/2), 1.69 eV for Mg on N (2+, spin 1/2), 1.74 eV for Sr on O (2+), 1.85 eV for P on Mg (2+, spin 1/2), 3.84 eV for interstitial N (3+), 2.87 eV for Sr on N (2+, spin 1/2), 1.62 eV for P on O (+), 3.43 eV for interstitial N (2+, spin 1/2), 2.78 eV for interstitial Mg (+, spin 1/2), 3.02 eV for Mg on O (+, spin 1/2), 3.09 eV for P on Sr (+), 3.11 eV for Mg on N (+), 3.46 eV for interstitial N (+), 7.70 eV for N on Sr (2+, spin 1/2), 7.70 eV for N on Mg (2+, spin 1/2), 4.89 eV for Sr on N (+), 4.93 eV for Sr on O (+, spin 1/2), 15.24 eV for O on P (3+), 5.14 eV for interstitial Sr (+, spin 1/2), 13.72 eV for O on P (2+, spin 1/2), 7.39 eV for N on Mg (+), 8.36 eV for N on Sr (+, spin 1), 9.90 eV for O on Sr (+, spin 1/2), 10.06 eV for O on Mg (+, spin 1/2) and 13.39 eV for O on P (+). Where a defect costs more at a greater charge, by these energies it never takes that charge with the Fermi level in the gap. O on N (+) has 2 P at 1.66 Å, where N had 2 P at 1.64 Å and 1 Mg at 2.32 Å (of which 1 Mg is now 2.62 Å away).", "n-type limit: 1.92 eV, counted from the conduction-band bottom into the gap. With the Fermi level there, the Mg vacancy (2−) and N on O (−) cost nothing. This is in the growth that favours n-type doping most, with chemical potentials, counted from the elements at 0 K, of −3.42 eV for Sr, −2.09 eV for Mg, 0.00 eV for P, −3.86 eV for O and −1.10 eV for N, in equilibrium with elemental P, solid Sr₃(PO₄)₂ from the Materials Project and solid MgO from the Materials Project.", "In that growth, with the Fermi level at the conduction-band bottom, the formation energies, in the order in which the acceptors would pin it, are −3.84 eV for the Mg vacancy (2−), −1.92 eV for N on O (−), −3.70 eV for the Sr vacancy (2−), −3.88 eV for Mg on P (3−), −3.54 eV for O on Sr (4−), −1.67 eV for interstitial O (2−), −2.78 eV for O on Mg (4−), −3.21 eV for N on Mg (5−), −3.02 eV for the P vacancy (5−), −1.92 eV for N on Mg (4−, spin 1/2), −1.42 eV for interstitial N (3−), −2.02 eV for N on Sr (5−), −1.20 eV for the N vacancy (3−), −1.09 eV for N on Sr (3−), −0.91 eV for O on Sr (3−, spin 1/2), −1.20 eV for the P vacancy (4−, spin 1/2), −1.15 eV for the N vacancy (4−, spin 1/2), −1.63 eV for O on P (7−), −0.87 eV for N on Sr (4−, spin 1/2), −0.59 eV for O on Mg (3−, spin 1/2), −0.19 eV for P on O (−), −0.69 eV for O on P (5−), −0.27 eV for Mg on P (2−, spin 1/2), −0.39 eV for N on Mg (3−), −0.47 eV for O on P (6−, spin 1/2), 0.01 eV for the N vacancy (−), 0.08 eV for the N vacancy (2−, spin 1/2), 0.37 eV for interstitial N (2−, spin 1/2), 0.61 eV for N on Mg (2−, spin 1/2), 1.29 eV for O on P (4−, spin 1/2), 1.15 eV for P on O (3−), 1.11 eV for N on Sr (2−, spin 1/2), 1.32 eV for O on Sr (2−), 1.57 eV for O on Mg (2−), 1.05 eV for the Mg vacancy (−, spin 1/2), 4.35 eV for Mg on N (4−, spin 1/2), 1.20 eV for the Sr vacancy (−, spin 1/2), 1.30 eV for interstitial O (−, spin 1/2), 3.96 eV for Mg on N (3−), 5.44 eV for Sr on N (4−, spin 1/2), 5.68 eV for Mg on O (4−), 7.14 eV for Sr on O (5−, spin 1/2), 6.10 eV for Sr on O (4−), 4.61 eV for O on P (3−), 1.71 eV for interstitial N (−), 5.17 eV for Sr on N (3−), 5.75 eV for Mg on O (3−, spin 1/2), 6.77 eV for Sr on O (3−, spin 1/2), 4.87 eV for Mg on O (2−), 4.98 eV for Mg on N (2−, spin 1/2), 6.86 eV for Sr on N (2−, spin 1/2), 7.13 eV for O on P (2−, spin 1/2), 8.56 eV for Sr on O (2−), 4.33 eV for O on Sr (−, spin 1/2), 4.42 eV for N on Sr (−), 4.61 eV for N on Mg (−), 4.77 eV for O on Mg (−, spin 1/2), 5.18 eV for Mg on O (−, spin 1/2), 6.78 eV for Mg on N (−), 7.29 eV for Sr on N (−), 9.16 eV for Sr on O (−, spin 1/2) and 10.31 eV for O on P (−, spin 1). Where a defect costs more at a greater charge, by these energies it never takes that charge with the Fermi level in the gap. For a lower form of Mg on O (2−) and a lower form of Mg on O (4−) there is only a rough estimate from PBEsol, by which each would pin the Fermi level later. Around the Mg vacancy (2−), its 3 nearest O (at first 2.04 to 2.27 Å away) move about 0.2 Å outwards, and its 3 nearest N (at first 2.09 to 2.32 Å away) move about 0.1 Å outwards.", "HSE06 often falls short in a gap this wide. DD-RSH-CAM, a hybrid whose exact exchange follows the crystal's screening in r²SCAN, puts the band edges 6.9 eV apart, by our DFT code and without spin–orbit coupling. In oxides that is often 0.5 eV or more too wide. With its edges in place of HSE06's, the same defects would give a p-type limit of 2.06 eV and an n-type limit of 2.40 eV. In our tests on four oxides and nitrides, published n-type limits lay within about 0.2 eV of DD-RSH-CAM's, and three p-type ones between the two hybrids'.", "The N vacancy (3+), the N vacancy (2+), interstitial P (5+), interstitial P (4+), O on Sr (2+), O on Mg (2+), N on Sr (3+), N on Mg (3+), Sr on N (5+), Sr on N (4+), P on O (5+), P on O (4+), P on Sr (3+) and P on Sr (2+) are left out, since each doesn't hold that charge here, and takes electrons from the valence band or from distant atoms. Mg on O (5−) and P on O (2−) are left out, since each doesn't hold that charge here, and gives electrons to the conduction band or to distant atoms. Whether a defect holds a charge was tested only in PBEsol or r²SCAN, so a state that is left out might be held with the Fermi level between r²SCAN's band edge and HSE06's. A hole or an electron in a wide orbital that is made of a band's own states is taken to move with that band's edge from r²SCAN to HSE06. The formation energies above include that change, which is 0.65 eV for O on Sr (+, spin 1/2), 1.29 eV for O on Mg (+, spin 1/2), 1.29 eV for O on P (3+), 0.65 eV for N on Sr (+, spin 1), 0.65 eV for N on Sr (2+, spin 1/2), 0.65 eV for N on Mg (2+, spin 1/2), 0.65 eV for the Sr vacancy (−, spin 1/2) and 0.65 eV for the Mg vacancy (−, spin 1/2)."]}, "run_times": {"this_property": ["Our DFT code, r²SCAN single point (48 atoms, 18 k-points): 12 s on 16 vCPUs (Intel Xeon).", "Our DFT code, HSE06 single point with band energies (48 atoms, 8 k-points, bands at 1 k-point): 92 s on 16 vCPUs (AMD EPYC).", "Our DFT code, r²SCAN single point with band energies (48 atoms, 36 k-points, bands at 4 k-points): 18 s on 16 vCPUs (Intel Xeon).", "Our DFT code, r²SCAN DFPT Γ-point phonons, permittivity and Born charges with their ground state (48 atoms, 18 k-points, further k-points of its own for the field's response): 2.3 min on 16 vCPUs (AMD EPYC).", "pydefect, finite-size charge corrections, 406 runs: 1 to 4 s each on 4 vCPUs, summing to 15 min.", "Our DFT code, r²SCAN DFPT permittivity and Born charges with their ground state (48 atoms, 18 k-points, further k-points of its own for the field's response): 35 s on 16 vCPUs (AMD EPYC).", "Our DFT code, RPA@r²SCAN dielectric matrix at one q-point with its ground state (48 atoms, 2 k-points, 2,354 empty bands, 100 eV screening cutoff): 2.7 min on 16 vCPUs (Intel Xeon).", "Our DFT code, DD-RSH-CAM single point (48 atoms, 8 k-points): 3.3 min on 16 vCPUs (Intel Xeon).", "Our DFT code, DD-RSH-CAM's screened stand-in single point with band energies (48 atoms, 8 k-points, bands at 1 k-point): 2.8 min on 16 vCPUs (Intel Xeon).", "Its runs, timed or not, include those on the perfect crystal, and any on an element, but not those behind its hull of competing phases."]}}